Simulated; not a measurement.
{"formula": "Y2Ti2O7", "space_group": "Fd-3m", "property": "the electronic and static permittivities, Born charges and optical vibrations at Γ", "method": {"name": "the dielectric response, starting from the crystal as relaxed in r²SCAN", "program": "our DFT code", "run_in": "r²SCAN", "as_run": ["Our DFT code calculated the response to a field and the vibrations at Γ by perturbation theory in r²SCAN, for the relaxed crystal."], "by_quantity": ["birefringence: r²SCAN, of the electrons alone, at long wavelengths; in size", "refractive index: r²SCAN, of the electrons alone, at long wavelengths"], "in_general": "Perturbation theory gives the electronic permittivity and, except in most magnets, the Born charges. Where it can't take the ground state's functional, another stands in. Harmonic vibrations give the ions' part. Against measurements, r²SCAN's electronic permittivity was typically 5% off (HSE06's 2%), at worst 31% high or 66% low, and the top frequency 3%. Across 120 crystals, r²SCAN's static permittivity was typically 4% off below 20, and 21% above. Our DFT code gives the electrons' response and force constants. A repeat uses VASP. Our own scripts take slopes where runs give only forces or Berry phases, impose symmetry and sum rules, find the modes, and apply Gonze and Lee's formulas."}, "notes": ["Our DFT code calculated the response to a field and the vibrations at Γ by perturbation theory in r²SCAN, for the relaxed crystal."], "structure": {"origin_choice": 2, "cell": {"a": 10.095}, "sites": [["Y", "16c", 0, 0, 0], ["Ti", "16d", 0.5, 0.5, 0.5], ["O", "8a", 0.125, 0.125, 0.125], ["O", "48f", 0.4204, 0.125, 0.125]], "relaxed_in": "r²SCAN", "starting_structure": "a measured one from the Crystallography Open Database"}, "values": {"electronic_permittivity": 5.38, "static_permittivity": 218.3, "refractive_index": 2.32, "birefringence": 0, "lowest_optical_vibration_at_Γ_in_cm⁻¹": 34, "highest_vibration_at_Γ_without_the_longitudinal_shift_in_cm⁻¹": 785, "highest_vibration_at_Γ_with_the_longitudinal_shift_in_cm⁻¹": 785}, "notes_on_the_results": {"notes": ["Electronic permittivity ε∞, with the ions held: 5.38. Well below the gap and above the vibrations, the mean gives a refractive index of 2.320.", "Born charges in e, as means over directions: Y +3.92, Ti +6.48, O1 −2.67, O2 −3.02 (principal values −4.81, −2.42 and −1.84).", "Static permittivity, with the ions free and the cell held: 218. Of the 213 that the ions add to the mean, 145 comes from the vibration at 62 cm⁻¹ (kinetic energy 79% Ti and 16% Y) and 53.8 from that at 128 cm⁻¹ (59% Y and 40% O). The polar vibrations' mean frequency, weighted by what each adds and taken over inverse squares, is 72 cm⁻¹.", "Optical vibrations at Γ, without the longitudinal shift, run from 34 to 785 cm⁻¹, and number 63. The lowest one's kinetic energy is 64% Y and 36% Ti, and the highest one's 100% O. With the field that a long polar wave brings, the polar vibrations reach 732 cm⁻¹ at most, so the highest frequency is still the 785 of one that isn't polar."]}, "run_times": {"this_calculation": ["Our DFT code, r²SCAN DFPT Γ-point phonons, permittivity and Born charges with their ground state (22 atoms, 4×4×4 k-mesh, 6×6×6 k-mesh for the field's response in a reduced basis): 8.6 min on 16 vCPUs (Intel Xeon)."]}}